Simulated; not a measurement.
{"formula": "Li5AlO4", "space_group": "Pbca", "property": "self-trapping of a carrier as a small polaron", "of": {"carrier": "electron"}, "method": {"name": "r²SCAN supercell at one k-point, searched from several distortions in PBEsol, with the carrier's self-interaction avoided by taking its energy from an orbital of the distorted, neutral cell and its forces from a run with a twentieth of it, and corrected for the cell's size", "program": "VASP 6.6.1, with our DFT code for the permittivities, and pydefect 0.10.1 for the correction", "known_error": "In 34 cases in oxides and halides, of which only three were free holes, it agreed with measurement on whether a carrier traps itself."}, "notes": ["The remaining notes are on the crystal's structure and ground state.", "The gap in r²SCAN is typically 20 to 30% too narrow, by our tests."], "caution": "Some of these results are doubtful; see the notes after them.", "values": {"trapping_energy_eV": null}, "structure": {"cell": {"a": 8.909, "b": 9.066, "c": 9.032}, "sites": [["Li", "8c", 0.0992, 0.1445, 0.1269], ["Li", "8c", 0.1026, 0.6589, 0.8816], ["Li", "8c", 0.1315, 0.621, 0.1466], ["Li", "8c", 0.1384, 0.1018, 0.3856], ["Li", "8c", 0.1669, 0.6196, 0.6058], ["Al", "8c", 0.1162, 0.123, 0.8559], ["O", "8c", 0.0005, 0.2425, 0.9632], ["O", "8c", 0.0061, 0.5104, 0.7474], ["O", "8c", 0.2321, 0.243, 0.7519], ["O", "8c", 0.2387, 0.038, 0.9855]], "relaxed_in": "r²SCAN", "starting_structure": "a calculated one from the Materials Project"}, "ground_state": {"method": "r²SCAN", "program": "our DFT code", "energy_above_hull_meV_per_atom": 0, "magnetic_order": "none"}, "notes_on_the_results": {"notes": ["The supercell has 80 atoms, and its images lie 8.9 Å apart. In that cell, at one mean-value k-point, away from Γ, VASP relaxed four starting distortions with PBEsol, in which none bound the electron, and then the likeliest of them with r²SCAN. In r²SCAN, at that k-point, the undistorted cell's lowest empty orbital is 48% on O, 43% on Li and 9% on Al, counting only what lies within spheres about the atoms, which would miss much of it if it is s-like. The electron's level is the energy of the lowest empty orbital of the distorted, neutral cell.", "The numbers below aren't settled, and the electron may not be trapped at all, since it is spread over many atoms, and bound only by the correction for the cell's size.", "The electron traps itself, and gains 0.26 eV over a free one at the conduction-band bottom. Its level lies 2.19 eV below that edge, and the distortion costs 1.93 eV of that. But little of this electron lies on any one atom. Beside defects, such electrons came out up to 1 eV deeper than in HSE06, so it may really be free.", "15% of its orbital is on one Al, with 39% in all on three O and 16% in all on two Li nearby. The Al's 4 bonds to O, of 1.77 Å, lengthen by between 0.07 and 0.11 Å. The Al moves 0.24 Å relative to those neighbours.", "These energies already include pydefect's correction for the cell's small size, mostly for the ions' polarisation beyond it. It lowers the electron's energy by 0.49 eV and deepens its level by 0.97 eV, but those parts depend on the supercell, and only the totals belong to the crystal. The correction uses a high-frequency permittivity of 2.7, and a static permittivity of 6.5 to 7.0 by axis.", "A lower state may have been missed, since the starting structures covered three of the five sites of Li. The conduction-band bottom hardly lies on Al, so a better functional would move it and the trapped level differently, and the energy is less certain than usual.", "Hopping barrier: not settled, since hops are searched for in PBEsol, which doesn't hold the electron in this state."]}, "run_times": {"this_property": ["Our DFT code, r²SCAN single point (80 atoms, 3×3×3 k-mesh): 9 s on 16 vCPUs (AMD EPYC).", "Our DFT code, r²SCAN DFPT Γ-point phonons, permittivity and Born charges with their ground state (80 atoms, 3×3×3 k-mesh, further k-points of its own for the field's response): 3.8 min on 16 vCPUs (AMD EPYC).", "pydefect, finite-size charge corrections: 3 s on 4 vCPUs (Intel Xeon)."]}}